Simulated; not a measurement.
{"formula": "RbAg2VO4", "space_group": "I-42m", "property": "spin–orbit splittings at the band edges", "method": {"name": "r²SCAN with spin–orbit coupling", "program": "dft", "known_error": "In our tests on 11 semiconductors with no atom heavier than tellurium, r²SCAN's split-off energies were typically 5% under the measured ones (in Carrier and Wei, arXiv:cond-mat/0403409), while its gaps are usually too narrow, and its spin splittings have had only one test against measurement (Sakano et al., arXiv:1205.3005)."}, "notes": ["The bands, and so the gap, were made self-consistent with spin–orbit coupling, with no atom moved.", "Coordinates of k are in the reciprocal axes of the conventional cell.", "The remaining notes are on the crystal's structure and ground state.", "r²SCAN puts Cu's and Ag's filled d levels too high, so such a compound's gap is typically 0.8 to 1.5 eV too narrow, and can close."], "structure": {"cell": {"a": 5.852, "c": 7.388}, "sites": [["Rb", "2a", 0, 0, 0], ["Ag", "4d", 0, 0.5, 0.25], ["V", "2b", 0, 0, 0.5], ["O", "8i", 0.1699, 0.1699, 0.3645]], "relaxed_in": "r²SCAN", "starting_structure": "a calculated one from the Alexandria database"}, "values": {"r²SCAN_gap_without_the_coupling_eV": 1.74, "r²SCAN_gap_with_the_coupling_eV": 1.72, "valence_top_at": "zone-boundary point k = (0, 0, 1)", "conduction_bottom_at": "Γ", "valence_spin_splitting_meV": 0, "valence_spin_splitting_coefficient_α_eV_Å": "under 0.05", "conduction_spin_splitting_meV": 0, "conduction_spin_splitting_coefficient_α_eV_Å": "under 0.05"}, "ground_state": {"method": "r²SCAN", "program": "dft", "energy_above_hull_meV_per_atom": 17, "magnetic_order": "none"}, "notes_on_the_results": {"notes": ["Without the coupling, neither edge is a threefold level that lies clear of the other bands, so no split-off energy is given.", "Spins at the valence edge: the band's two branches lie within 1 meV of each other. Near the zone-boundary point k = (0, 0, 1) they have no splitting that is linear in k, or one with a coefficient under 0.05 eV Å. The fit gives about 0.040, which is too small to be resolved here.", "Spins at the conduction edge: the band's two branches lie within 1 meV of each other. Near Γ they have no splitting that is linear in k, or one with a coefficient under 0.05 eV Å. The fit gives about 0.026, which is too small to be resolved here."]}, "run_times": {"this_property": ["r²SCAN+SOC single point with band energies (8 atoms, 75 k-points, with a search for the band edges over many further k-points): 7 s on 16 vCPUs (AMD EPYC)."]}}